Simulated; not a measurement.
{"formula": "NbCoSb", "space_group": "F-43m", "property": "magnetic ground state among collinear orders", "method": {"name": "r²SCAN", "program": "dft", "known_error": "On metals of V to Ni other than oxides and halides in our tests, it told rightly whether a magnet has a net moment or is an antiferromagnet in 82 of 96, made strong magnets' net moments 14% too large on average, and gave moments to 13 of 22 that have no magnetic order."}, "notes": ["The moments are spins alone, and a site's is that within a sphere whose radius is about 0.4 of its atom's shortest bond.", "The values with spin–orbit coupling rest on a further run, with no atom moved and the spins started along c. All the others leave it out.", "The polarisation is averaged over about 0.1 eV.", "Moments that are too large can reverse the polarisation's sign, as they do in iron.", "r²SCAN puts the magnetic metals Cr, Fe and Co too low in energy beside many of their compounds, so one that has been made can seem unstable, most of all where that element is among its competing phases.", "In our tests r²SCAN made most magnetic metals' net moments too large, a few by over half. A weak moment can be several times too large, and even a large one may not be real."], "caution": "Some of these results are doubtful; see the notes after them.", "values": {"magnetic_order": "ferromagnetic", "kind_of_order_is_decided_in_this_method": true, "net_moment_μB_per_formula_unit": 0.99, "magnetisation_T": 0.22, "site_moments_μB": {"Nb": 0.28, "Co": 0.62}, "spin_polarisation_at_fermi_level_percent": 92, "with_spin_orbit": {"sizes_of_spin_moments_μB": {"Nb": 0.29, "Co": 0.61}, "net_spin_moment_μB_per_formula_unit": 0.98}, "without_it_on_the_same_k_points": {"sizes_of_spin_moments_μB": {"Nb": 0.29, "Co": 0.61}, "net_spin_moment_μB_per_formula_unit": 0.99}, "list_of_orders": [{"order": "parallel spins", "energy_meV_per_magnetic_atom": 0}, {"order": "no moments", "energy_meV_per_magnetic_atom": 19.8}]}, "structure": {"cell": {"a": 5.947}, "sites": [["Nb", "4a", 0, 0, 0], ["Co", "4c", 0.25, 0.25, 0.25], ["Sb", "4b", 0.5, 0.5, 0.5]], "relaxed_in": "r²SCAN", "starting_structure": "a calculated one from the Materials Project"}, "ground_state": {"method": "r²SCAN", "program": "dft", "energy_above_hull_meV_per_atom": 159}, "notes_on_the_results": {"notes": ["By their coarse meshes of k-points, the list's energies can be several meV off.", "This is the lowest state found from ten collinear starts. The list's distances and energies, per Co, are from rougher runs with fewer k-points, on the structure relaxed from parallel spins. With the two compared states relaxed and with the full k-points, the best other state lies 21 meV per Co higher.", "It isn't a half-metal: the minority spin has a gap of 1.18 eV, but the Fermi level lies 0.09 eV above it."]}}